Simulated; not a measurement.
{"formula": "Sr3InP3", "space_group": "Pnma", "property": "electronic permittivity and Born charges", "method": {"name": "HSE06 perturbation theory, with the ions held, on the structure from r²SCAN+rVV10", "program": "dft", "known_error": "In our tests of HSE06 on 19 crystals without moments, the electronic permittivity was typically 2% from the measured one, and at worst 35% too low."}, "notes": ["Those differ slightly, which adds to the error of any difference between the runs, and can by itself fail a check.", "The structure's stability wasn't tested in HSE06."], "caution": "Some of these results are doubtful; see the notes after them.", "values": {"electronic_permittivity": null, "refractive_index": null, "principal_refractive_indices": null, "birefringence": null, "reflectance_below_the_gap": null, "electronic_polarisability_Å3_per_formula_unit": null, "electronic_permittivity_tensor": null, "born_charges_e": null}, "structure": {"cell": {"a": 12.818, "b": 4.324, "c": 13.825}, "sites": [["Sr", "4c", 0.0737, 0.25, 0.1045], ["Sr", "4c", 0.2742, 0.25, 0.2935], ["Sr", "4c", 0.3562, 0.25, 0.003], ["In", "4c", 0.0526, 0.25, 0.7018], ["P", "4c", 0.0467, 0.25, 0.3564], ["P", "4c", 0.0952, 0.25, 0.885], ["P", "4c", 0.2416, 0.25, 0.6281]], "relaxed_in": "r²SCAN+rVV10", "starting_structure": "a measured one from the Crystallography Open Database"}, "ground_state": {"method": "r²SCAN+rVV10", "program": "dft", "energy_above_hull_meV_per_atom": 0, "magnetic_order": "none"}, "notes_on_the_results": {"notes": ["The numbers that follow are only as calculated, and are too unsure to count as results. The response to a field didn't converge with the k-points of our usual mesh, and no finer one was run.", "Electronic permittivity ε∞, with the ions held: 7.09 along a, 7.63 along b and 7.35 along c, with a mean of 7.36. Well below the gap and above the vibrations, the mean gives a refractive index of 2.712, and the birefringence is 0.100.", "Born charges in e, as means over directions, with their range over an element's sites: Sr +2.11 to +2.53, In +2.20, P −3.12 to −3.03.", "Where the gap without exact exchange is narrow or closed, as it is here, HSE06's electronic permittivity can be far off.", "The remaining notes are on the crystal's structure and ground state.", "Learned potentials relaxed some other structures of this formula and put them higher, and DFT didn't calculate them, so one may still be lower.", "At its size, the gap in r²SCAN+rVV10 is typically 20 to 40% too narrow, by our tests, and can be under half the real one."]}, "run_times": {"this_property": ["HSE06 single point (28 atoms, 12 k-points): 55 s on 16 vCPUs (AMD EPYC).", "HSE06 DFPT permittivity and Born charges with their ground state (28 atoms, 12 k-points): 39 min on 32 vCPUs (AMD EPYC).", "r²SCAN DFPT permittivity and Born charges with their ground state (28 atoms, 12 k-points): 2.5 min on 16 vCPUs (AMD EPYC).", "r²SCAN DFPT permittivity and Born charges with their ground state (28 atoms, 32 k-points, 108-point k-mesh for the density and further k-points of its own for the field's response): 5.7 min on 16 vCPUs (AMD EPYC).", "Together these used 23 vCPU-hours."]}}